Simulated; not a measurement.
{"series": "S on As in GaAs", "what_changes": "the dopant's concentration, and with it the shape of its ordered array", "about": "These values are gathered from the members' own records, and the series may have further members that aren't given here. A pair of members is compared in the methods that have both. The methods disagree on it if two put it in opposite orders, each by more than any stated margin, and it's otherwise too close to tell if one is within that margin. Signs are counted likewise. A percentage is null where the mean size is within the margin. Agreement between methods doesn't show that they're right.", "quantities": [{"quantity": "free electrons for each dopant, with holes negative", "methods_and_checks": ["Plane-wave PAW calculations in VASP 6.6.1 (our patched build) of ordered supercells with the undoped lattice, on r²SCAN's structures (with rVV10 in a layered host), with no spin–orbit coupling. Our own script unfolds their bands onto the host's."], "members": [{"member": "1.56% of the As sites (3.4×10²⁰ cm⁻³)", "note": "In r²SCAN, TASK and LAK its effect on the Fermi level is uncertain.", "r²SCAN": 1.0, "TASK": 1.0, "LAK": 1.0}, {"member": "3.12% of the As sites (6.9×10²⁰ cm⁻³)", "HSE06": 1.0, "r²SCAN": 1.0, "TASK": 1.0, "LAK": 1.0}, {"member": "3.7% of the As sites (8.1×10²⁰ cm⁻³)", "note": "In HSE06, r²SCAN, TASK and LAK its effect on the Fermi level is uncertain.", "HSE06": 1.0, "r²SCAN": 1.0, "TASK": 1.0, "LAK": 1.0}, {"member": "6.25% of the As sites (1.4×10²¹ cm⁻³)", "note": "In HSE06, r²SCAN, TASK and LAK its effect on the Fermi level is uncertain.", "HSE06": 1.0, "r²SCAN": 1.0, "TASK": 1.0, "LAK": 1.0}], "agreement": {"margin": 0.15, "all methods": {"on_each_member's_sign": {"agree": 4, "disagree": 0}, "on_each_pair's_order": {"agree": 0, "disagree": 0, "too_close_to_tell": 6}}, "TASK against r²SCAN": {"on_each_member's_sign": {"agree": 4, "disagree": 0}, "on_each_pair's_order": {"agree": 0, "disagree": 0, "too_close_to_tell": 6}, "mean_difference": 0.0, "mean_absolute_difference_as_percent_of_the_mean_size": 0.0, "mean_absolute_difference_in_changes_between_members_as_percent_of_their_mean_size": null}, "LAK against r²SCAN": {"on_each_member's_sign": {"agree": 4, "disagree": 0}, "on_each_pair's_order": {"agree": 0, "disagree": 0, "too_close_to_tell": 6}, "mean_difference": 0.0, "mean_absolute_difference_as_percent_of_the_mean_size": 0.0, "mean_absolute_difference_in_changes_between_members_as_percent_of_their_mean_size": null}, "HSE06 against r²SCAN": {"on_each_member's_sign": {"agree": 3, "disagree": 0}, "on_each_pair's_order": {"agree": 0, "disagree": 0, "too_close_to_tell": 3}, "mean_difference": 0.0, "mean_absolute_difference_as_percent_of_the_mean_size": 0.0, "mean_absolute_difference_in_changes_between_members_as_percent_of_their_mean_size": null}}}, {"quantity": "the change in the gap between the host's band edges, at the undoped lattice, in eV", "methods_and_checks": ["Plane-wave PAW calculations in VASP 6.6.1 (our patched build) of ordered supercells with the undoped lattice, on r²SCAN's structures (with rVV10 in a layered host), with no spin–orbit coupling. Our own script unfolds their bands onto the host's. None of these functionals has the carriers' dynamical screening, which narrows a real doped crystal's gap, and only the hybrid has part of their exchange. The gap's narrowing by carriers missed our check: for Si in β-Ga₂O₃ and Zn in GaAs, HSE06 gave only about 12% of that inferred from measurements, and the meta-GGAs about 5%. For 11 isovalent dopants in tetrahedral hosts and In₂O₃, HSE06's change of gap, with the lattice free, always had the measured sign, and a median error of 0.02 eV, or 18% (15 to 34% in the meta-GGAs). It missed our check on the differences between one host's dopants. The array's shape matters. For 147 dopants in two shapes of cell, scaled to one concentration, r²SCAN's change of gap differed by a median of 0.012 eV (28% of it), and for one in ten by over 0.04 eV, or more than its own size. The edges are the host's own, at Γ and at Γ, and each is the mean of any states that the dopant splits, at one k-point of the cell. Its own states, a split-off one or another valley may lie further into the gap."], "members": [{"member": "1.56% of the As sites (3.4×10²⁰ cm⁻³)", "note": "In r²SCAN, TASK and LAK its effect on the Fermi level is uncertain.", "r²SCAN": -0.064, "TASK": -0.075, "LAK": -0.1}, {"member": "3.12% of the As sites (6.9×10²⁰ cm⁻³)", "HSE06": -0.107, "r²SCAN": -0.078, "TASK": -0.097, "LAK": -0.121}, {"member": "3.7% of the As sites (8.1×10²⁰ cm⁻³)", "note": "In HSE06, r²SCAN, TASK and LAK its effect on the Fermi level is uncertain.", "HSE06": -0.216, "r²SCAN": -0.136, "TASK": -0.154, "LAK": -0.193}, {"member": "6.25% of the As sites (1.4×10²¹ cm⁻³)", "note": "In HSE06, r²SCAN, TASK and LAK its effect on the Fermi level is uncertain.", "HSE06": -0.13, "r²SCAN": -0.095, "TASK": -0.096, "LAK": -0.125}], "agreement": {"margin": 0.01, "all methods": {"on_each_member's_sign": {"agree": 4, "disagree": 0}, "on_each_pair's_order": {"agree": 5, "disagree": 0, "too_close_to_tell": 1}}, "TASK against r²SCAN": {"on_each_member's_sign": {"agree": 4, "disagree": 0}, "on_each_pair's_order": {"agree": 5, "disagree": 0, "too_close_to_tell": 1}, "mean_difference": -0.0122, "mean_absolute_difference_as_percent_of_the_mean_size": 13.1, "mean_absolute_difference_in_changes_between_members_as_percent_of_their_mean_size": 26.2}, "LAK against r²SCAN": {"on_each_member's_sign": {"agree": 4, "disagree": 0}, "on_each_pair's_order": {"agree": 5, "disagree": 0, "too_close_to_tell": 1}, "mean_difference": -0.0415, "mean_absolute_difference_as_percent_of_the_mean_size": 44.5, "mean_absolute_difference_in_changes_between_members_as_percent_of_their_mean_size": 37.8}, "HSE06 against r²SCAN": {"on_each_member's_sign": {"agree": 3, "disagree": 0}, "on_each_pair's_order": {"agree": 3, "disagree": 0}, "mean_difference": -0.048, "mean_absolute_difference_as_percent_of_the_mean_size": 46.6, "mean_absolute_difference_in_changes_between_members_as_percent_of_their_mean_size": 87.9}}}, {"quantity": "the Fermi level's depth into the conduction band, in eV", "methods_and_checks": ["Plane-wave PAW calculations in VASP 6.6.1 (our patched build) of ordered supercells with the undoped lattice, on r²SCAN's structures (with rVV10 in a layered host), with no spin–orbit coupling. Our own script unfolds their bands onto the host's. The rise of the absorption edge, or of the Fermi level over the valence edge, missed our check: for 10 donors in oxides and GaN, HSE06's was always above the measured one, by a median of 0.24 eV, or 82%, and the meta-GGAs' by 0.23 to 0.29 eV. It had the right order in 39 of the 41 pairs of one lab's samples that differ by over 0.05 eV. Between two shapes of cell, for 120 donors and acceptors in r²SCAN, the dopant's effect on the Fermi level differed by a median of 0.006 eV (2% of its depth), and for one in ten by over 0.04 eV (9%). Its effect on the mass differed by under 4% of the mass for nine in ten."], "members": [{"member": "1.56% of the As sites (3.4×10²⁰ cm⁻³)", "note": "In r²SCAN, TASK and LAK its effect on the Fermi level is uncertain.", "r²SCAN": 0.679, "TASK": 0.601, "LAK": 0.57}, {"member": "3.12% of the As sites (6.9×10²⁰ cm⁻³)", "HSE06": 0.765, "r²SCAN": 0.769, "TASK": 0.683, "LAK": 0.641}, {"member": "3.7% of the As sites (8.1×10²⁰ cm⁻³)", "note": "In HSE06, r²SCAN, TASK and LAK its effect on the Fermi level is uncertain.", "HSE06": 0.951, "r²SCAN": 0.911, "TASK": 0.825, "LAK": 0.805}, {"member": "6.25% of the As sites (1.4×10²¹ cm⁻³)", "note": "In HSE06, r²SCAN, TASK and LAK its effect on the Fermi level is uncertain.", "HSE06": 0.95, "r²SCAN": 0.958, "TASK": 0.879, "LAK": 0.801}], "agreement": {"margin": 0.03, "all methods": {"on_each_member's_sign": {"agree": 4, "disagree": 0}, "on_each_pair's_order": {"agree": 5, "disagree": 0, "too_close_to_tell": 1}}, "TASK against r²SCAN": {"on_each_member's_sign": {"agree": 4, "disagree": 0}, "on_each_pair's_order": {"agree": 6, "disagree": 0}, "mean_difference": -0.0823, "mean_absolute_difference_as_percent_of_the_mean_size": 9.9, "mean_absolute_difference_in_changes_between_members_as_percent_of_their_mean_size": 3.2}, "LAK against r²SCAN": {"on_each_member's_sign": {"agree": 4, "disagree": 0}, "on_each_pair's_order": {"agree": 5, "disagree": 0, "too_close_to_tell": 1}, "mean_difference": -0.125, "mean_absolute_difference_as_percent_of_the_mean_size": 15.1, "mean_absolute_difference_in_changes_between_members_as_percent_of_their_mean_size": 17.6}, "HSE06 against r²SCAN": {"on_each_member's_sign": {"agree": 3, "disagree": 0}, "on_each_pair's_order": {"agree": 2, "disagree": 0, "too_close_to_tell": 1}, "mean_difference": 0.00933, "mean_absolute_difference_as_percent_of_the_mean_size": 2.0, "mean_absolute_difference_in_changes_between_members_as_percent_of_their_mean_size": 25.4}}}, {"quantity": "the electrons' optical mass, in free electron masses", "methods_and_checks": ["Plane-wave PAW calculations in VASP 6.6.1 (our patched build) of ordered supercells with the undoped lattice, on r²SCAN's structures (with rVV10 in a layered host), with no spin–orbit coupling. Our own script unfolds their bands onto the host's. The masses missed our check against measured plasma energies: for 10 pairs of host and dopant, HSE06's median error was 32%, and the meta-GGAs' 19 to 34%. In HSE06, Mo in In₂O₃ got no mass, and counts as a miss. P in Ge was within 1%, Sn in In₂O₃ about 10% too light, C in GaAs 45% too heavy, and Nb in SrTiO₃ 65% too light. Two labs' masses for Al in ZnO themselves differ by a factor of 1.8. Between two shapes of cell, for 120 donors and acceptors in r²SCAN, the dopant's effect on the Fermi level differed by a median of 0.006 eV (2% of its depth), and for one in ten by over 0.04 eV (9%). Its effect on the mass differed by under 4% of the mass for nine in ten."], "members": [{"member": "1.56% of the As sites (3.4×10²⁰ cm⁻³)", "note": "In r²SCAN, TASK and LAK its effect on the Fermi level is uncertain.", "r²SCAN": 0.178, "TASK": 0.189, "LAK": 0.192}, {"member": "3.12% of the As sites (6.9×10²⁰ cm⁻³)", "HSE06": 0.207, "r²SCAN": 0.21, "TASK": 0.223, "LAK": 0.227}, {"member": "3.7% of the As sites (8.1×10²⁰ cm⁻³)", "note": "In HSE06, r²SCAN, TASK and LAK its effect on the Fermi level is uncertain.", "HSE06": 0.229, "r²SCAN": 0.226, "TASK": 0.238, "LAK": 0.247}, {"member": "6.25% of the As sites (1.4×10²¹ cm⁻³)", "note": "In HSE06, r²SCAN, TASK and LAK its effect on the Fermi level is uncertain.", "HSE06": 0.244, "r²SCAN": 0.245, "TASK": 0.251, "LAK": 0.261}], "agreement": {"margin": 0.02, "all methods": {"on_each_member's_sign": {"agree": 4, "disagree": 0}, "on_each_pair's_order": {"agree": 4, "disagree": 0, "too_close_to_tell": 2}}, "TASK against r²SCAN": {"on_each_member's_sign": {"agree": 4, "disagree": 0}, "on_each_pair's_order": {"agree": 4, "disagree": 0, "too_close_to_tell": 2}, "mean_difference": 0.0105, "mean_absolute_difference_as_percent_of_the_mean_size": 4.9, "mean_absolute_difference_in_changes_between_members_as_percent_of_their_mean_size": 10.1}, "LAK against r²SCAN": {"on_each_member's_sign": {"agree": 4, "disagree": 0}, "on_each_pair's_order": {"agree": 4, "disagree": 0, "too_close_to_tell": 2}, "mean_difference": 0.017, "mean_absolute_difference_as_percent_of_the_mean_size": 7.9, "mean_absolute_difference_in_changes_between_members_as_percent_of_their_mean_size": 10.1}, "HSE06 against r²SCAN": {"on_each_member's_sign": {"agree": 3, "disagree": 0}, "on_each_pair's_order": {"agree": 1, "disagree": 0, "too_close_to_tell": 2}, "mean_difference": -0.000333, "mean_absolute_difference_as_percent_of_the_mean_size": 1.0, "mean_absolute_difference_in_changes_between_members_as_percent_of_their_mean_size": 17.1}}}, {"quantity": "the electrons' optical mass over that of the undoped host's rigid bands with as many, less one, in %", "methods_and_checks": ["Plane-wave PAW calculations in VASP 6.6.1 (our patched build) of ordered supercells with the undoped lattice, on r²SCAN's structures (with rVV10 in a layered host), with no spin–orbit coupling. Our own script unfolds their bands onto the host's. Between two shapes of cell, for 120 donors and acceptors in r²SCAN, the dopant's effect on the Fermi level differed by a median of 0.006 eV (2% of its depth), and for one in ten by over 0.04 eV (9%). Its effect on the mass differed by under 4% of the mass for nine in ten."], "members": [{"member": "1.56% of the As sites (3.4×10²⁰ cm⁻³)", "note": "In r²SCAN, TASK and LAK its effect on the Fermi level is uncertain.", "r²SCAN": 2.0, "TASK": 1.0, "LAK": 1.0}, {"member": "3.12% of the As sites (6.9×10²⁰ cm⁻³)", "HSE06": 6.0, "r²SCAN": 7.0, "TASK": 7.0, "LAK": 8.0}, {"member": "3.7% of the As sites (8.1×10²⁰ cm⁻³)", "note": "In HSE06, r²SCAN, TASK and LAK its effect on the Fermi level is uncertain.", "HSE06": 13.0, "r²SCAN": 11.0, "TASK": 12.0, "LAK": 14.0}, {"member": "6.25% of the As sites (1.4×10²¹ cm⁻³)", "note": "In HSE06, r²SCAN, TASK and LAK its effect on the Fermi level is uncertain.", "HSE06": 5.0, "r²SCAN": 5.0, "TASK": 6.0, "LAK": 6.0}], "agreement": {"margin": 8.0, "all methods": {"on_each_member's_sign": {"agree": 1, "disagree": 0, "too_close_to_tell": 3}, "on_each_pair's_order": {"agree": 1, "disagree": 0, "too_close_to_tell": 5}}, "TASK against r²SCAN": {"on_each_member's_sign": {"agree": 1, "disagree": 0, "too_close_to_tell": 3}, "on_each_pair's_order": {"agree": 1, "disagree": 0, "too_close_to_tell": 5}, "mean_difference": 0.25, "mean_absolute_difference_as_percent_of_the_mean_size": null, "mean_absolute_difference_in_changes_between_members_as_percent_of_their_mean_size": null}, "LAK against r²SCAN": {"on_each_member's_sign": {"agree": 1, "disagree": 0, "too_close_to_tell": 3}, "on_each_pair's_order": {"agree": 1, "disagree": 0, "too_close_to_tell": 5}, "mean_difference": 1.0, "mean_absolute_difference_as_percent_of_the_mean_size": null, "mean_absolute_difference_in_changes_between_members_as_percent_of_their_mean_size": null}, "HSE06 against r²SCAN": {"on_each_member's_sign": {"agree": 1, "disagree": 0, "too_close_to_tell": 2}, "on_each_pair's_order": {"agree": 0, "disagree": 0, "too_close_to_tell": 3}, "mean_difference": 0.333, "mean_absolute_difference_as_percent_of_the_mean_size": null, "mean_absolute_difference_in_changes_between_members_as_percent_of_their_mean_size": null}}}, {"quantity": "the rise of the vertical absorption edge with electrons, at the undoped lattice, in eV", "methods_and_checks": ["Plane-wave PAW calculations in VASP 6.6.1 (our patched build) of ordered supercells with the undoped lattice, on r²SCAN's structures (with rVV10 in a layered host), with no spin–orbit coupling. Our own script unfolds their bands onto the host's. None of these functionals has the carriers' dynamical screening, which narrows a real doped crystal's gap, and only the hybrid has part of their exchange. The rise of the absorption edge, or of the Fermi level over the valence edge, missed our check: for 10 donors in oxides and GaN, HSE06's was always above the measured one, by a median of 0.24 eV, or 82%, and the meta-GGAs' by 0.23 to 0.29 eV. It had the right order in 39 of the 41 pairs of one lab's samples that differ by over 0.05 eV."], "members": [{"member": "1.56% of the As sites (3.4×10²⁰ cm⁻³)", "note": "In r²SCAN, TASK and LAK its effect on the Fermi level is uncertain.", "r²SCAN": 0.642, "TASK": 0.557, "LAK": 0.494}, {"member": "3.12% of the As sites (6.9×10²⁰ cm⁻³)", "HSE06": 0.695, "r²SCAN": 0.727, "TASK": 0.628, "LAK": 0.552}, {"member": "3.7% of the As sites (8.1×10²⁰ cm⁻³)", "note": "In HSE06, r²SCAN, TASK and LAK its effect on the Fermi level is uncertain.", "HSE06": 0.774, "r²SCAN": 0.814, "TASK": 0.717, "LAK": 0.647}, {"member": "6.25% of the As sites (1.4×10²¹ cm⁻³)", "note": "In HSE06, r²SCAN, TASK and LAK its effect on the Fermi level is uncertain.", "HSE06": 0.868, "r²SCAN": 0.912, "TASK": 0.845, "LAK": 0.719}], "agreement": {"margin": 0.03, "all methods": {"on_each_member's_sign": {"agree": 4, "disagree": 0}, "on_each_pair's_order": {"agree": 6, "disagree": 0}}, "TASK against r²SCAN": {"on_each_member's_sign": {"agree": 4, "disagree": 0}, "on_each_pair's_order": {"agree": 6, "disagree": 0}, "mean_difference": -0.087, "mean_absolute_difference_as_percent_of_the_mean_size": 11.2, "mean_absolute_difference_in_changes_between_members_as_percent_of_their_mean_size": 12.0}, "LAK against r²SCAN": {"on_each_member's_sign": {"agree": 4, "disagree": 0}, "on_each_pair's_order": {"agree": 6, "disagree": 0}, "mean_difference": -0.171, "mean_absolute_difference_as_percent_of_the_mean_size": 22.1, "mean_absolute_difference_in_changes_between_members_as_percent_of_their_mean_size": 15.9}, "HSE06 against r²SCAN": {"on_each_member's_sign": {"agree": 3, "disagree": 0}, "on_each_pair's_order": {"agree": 3, "disagree": 0}, "mean_difference": -0.0387, "mean_absolute_difference_as_percent_of_the_mean_size": 4.7, "mean_absolute_difference_in_changes_between_members_as_percent_of_their_mean_size": 6.5}}}, {"quantity": "the change in the gap once the lattice is free, in eV", "methods_and_checks": ["Plane-wave PAW calculations in VASP 6.6.1 (our patched build) of ordered supercells with the undoped lattice, on r²SCAN's structures (with rVV10 in a layered host), with no spin–orbit coupling. Our own script unfolds their bands onto the host's. None of these functionals has the carriers' dynamical screening, which narrows a real doped crystal's gap, and only the hybrid has part of their exchange. The gap's narrowing by carriers missed our check: for Si in β-Ga₂O₃ and Zn in GaAs, HSE06 gave only about 12% of that inferred from measurements, and the meta-GGAs about 5%. For 11 isovalent dopants in tetrahedral hosts and In₂O₃, HSE06's change of gap, with the lattice free, always had the measured sign, and a median error of 0.02 eV, or 18% (15 to 34% in the meta-GGAs). It missed our check on the differences between one host's dopants. The array's shape matters. For 147 dopants in two shapes of cell, scaled to one concentration, r²SCAN's change of gap differed by a median of 0.012 eV (28% of it), and for one in ten by over 0.04 eV, or more than its own size. The edges are the host's own, at Γ and at Γ, and each is the mean of any states that the dopant splits, at one k-point of the cell. Its own states, a split-off one or another valley may lie further into the gap. To that is added the undoped host's change of gap, in r²SCAN, under the strain that would free the doped cell."], "members": [{"member": "3.12% of the As sites (6.9×10²⁰ cm⁻³)", "HSE06": -0.133, "r²SCAN": -0.104, "TASK": -0.123, "LAK": -0.147}, {"member": "3.7% of the As sites (8.1×10²⁰ cm⁻³)", "note": "In HSE06, r²SCAN, TASK and LAK its effect on the Fermi level is uncertain.", "HSE06": -0.244, "r²SCAN": -0.164, "TASK": -0.182, "LAK": -0.221}, {"member": "6.25% of the As sites (1.4×10²¹ cm⁻³)", "note": "In HSE06, r²SCAN, TASK and LAK its effect on the Fermi level is uncertain.", "HSE06": -0.175, "r²SCAN": -0.14, "TASK": -0.141, "LAK": -0.17}], "agreement": {"margin": 0.01, "all methods": {"on_each_member's_sign": {"agree": 3, "disagree": 0}, "on_each_pair's_order": {"agree": 3, "disagree": 0}}, "r²SCAN against HSE06": {"on_each_member's_sign": {"agree": 3, "disagree": 0}, "on_each_pair's_order": {"agree": 3, "disagree": 0}, "mean_difference": 0.048, "mean_absolute_difference_as_percent_of_the_mean_size": 26.1, "mean_absolute_difference_in_changes_between_members_as_percent_of_their_mean_size": 45.9}, "TASK against HSE06": {"on_each_member's_sign": {"agree": 3, "disagree": 0}, "on_each_pair's_order": {"agree": 3, "disagree": 0}, "mean_difference": 0.0353, "mean_absolute_difference_as_percent_of_the_mean_size": 19.2, "mean_absolute_difference_in_changes_between_members_as_percent_of_their_mean_size": 46.8}, "LAK against HSE06": {"on_each_member's_sign": {"agree": 3, "disagree": 0}, "on_each_pair's_order": {"agree": 3, "disagree": 0}, "mean_difference": 0.00467, "mean_absolute_difference_as_percent_of_the_mean_size": 7.6, "mean_absolute_difference_in_changes_between_members_as_percent_of_their_mean_size": 33.3}}}, {"quantity": "the lattice's mean linear strain over the dopants' density, in Å³", "methods_and_checks": ["r²SCAN in VASP 6.6.1 (our patched build): the stress of an ordered supercell, relaxed at the undoped lattice, over the host's stiffness. Against measured lattices, for 17 dopants in Si, Ge, diamond, GaAs, GaSb and two oxides, the median error in the strain over the dopants' density was 0.25 Å³, or 9%, with every sign right, which passed our check. In those oxides, Nb's in SrTiO₃ was 1% too large, and Sn's in In₂O₃ 37% too small. It has no layered host. "], "members": [{"member": "3.12% of the As sites (6.9×10²⁰ cm⁻³)", "r²SCAN": 1.57}, {"member": "3.7% of the As sites (8.1×10²⁰ cm⁻³)", "note": "In HSE06, r²SCAN, TASK and LAK its effect on the Fermi level is uncertain.", "r²SCAN": 1.43}, {"member": "6.25% of the As sites (1.4×10²¹ cm⁻³)", "note": "In HSE06, r²SCAN, TASK and LAK its effect on the Fermi level is uncertain.", "r²SCAN": 1.38}]}]}